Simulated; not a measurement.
{"formula": "Ba2Au6ZnAl", "space_group": "R-3m", "property": "plasma frequency and Fermi velocity", "method": {"name": "r²SCAN", "program": "The DFT code and BoltzTraP2 26.3.1", "known_error": "In our tests on 28 metals, its plasma frequencies missed the measured ones by 13% in the median and were mostly too high, most of all in the magnets Fe and FeSn, at 1.7 and 2.6 times the measured."}, "notes": ["BoltzTraP2 interpolated the bands from 264 irreducible k-points. The sums over the Fermi surface are at 300 K, without spin–orbit coupling. The plasma frequency is Drude's, unscreened. All electrons are taken to have one mean free path λ, which isn't calculated. Correlations that make electrons heavier are left out."], "structure": {"cell": {"a": 6.86, "c": 17.914}, "sites": [["Ba", "6c", 0, 0, 0.2821], ["Au", "18h", 0.1399, 0.8601, 0.1105], ["Zn", "3a", 0, 0, 0], ["Al", "3b", 0, 0, 0.5]], "relaxed_in": "r²SCAN", "starting_structure": "a calculated one from the Alexandria database"}, "values": {"plasma_frequency_eV": 4.08, "rms_fermi_velocity_1e5_m_per_s": 6.41, "resistivity_times_mean_free_path_1e-16_ohm_m2": 20.1, "lowest_plasma_frequency_eV": 3.26, "highest_plasma_frequency_eV": 4.43, "resistivity_times_mean_free_path_along_best_axis_1e-16_ohm_m2": 17.2, "resistivity_times_mean_free_path_along_worst_axis_1e-16_ohm_m2": 30.4}, "ground_state": {"method": "r²SCAN", "program": "dft", "energy_above_hull_meV_per_atom": 53, "magnetic_order": "none"}, "notes_on_the_results": {"notes": ["The plasma frequency is 4.43 eV in the ab plane and 3.26 along c, with a root mean square of 4.08. On their own k-mesh, these sums have 0.38 states per eV and atom at the Fermi level.", "The resistivity times λ is 17.2 × 10⁻¹⁶ Ω m² in the ab plane and 30.4 along c, with a harmonic mean of 20.1."]}, "run_times": {"this_property": ["r²SCAN single point with band energies (10 atoms, 6×6×6 k-mesh, bands at 44 k-points): 23 s on 4 vCPUs (AMD EPYC).", "r²SCAN single point with band energies, 4 runs (10 atoms, 6×6×6 k-mesh): from 13 s (bands at 111 k-points) to 25 s (bands at 320 k-points) on 16 vCPUs (AMD EPYC), summing to 74 s.", "BoltzTraP2, band interpolation and Boltzmann transport, 3 runs (10 atoms, 5 bands): from 5 s (44 irreducible k-points) to 7 s (264 irreducible k-points) on 4 vCPUs (Intel Xeon), summing to 18 s.", "Together these used 22 vCPU-minutes."]}}